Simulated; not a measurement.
{"formula": "KGdMgSe3", "space_group": "Cmcm", "property": "band gap", "method": {"name": "HSE06, without phonons or spin–orbit coupling", "program": "dft", "known_error": "In our tests on 150 semiconductors to which it gave 1 to 4 eV, HSE06 missed the measured gap by 0.3 eV on average, and was up to about 1 eV too narrow in ionic ones."}, "notes": ["Whether the gap is direct is judged in the zone of the magnetic cell, which is twice as large as the crystal's primitive cell and folds its bands.", "HSE06 with spin–orbit coupling isn't set up here for magnets.", "The remaining notes are on the crystal's structure and ground state.", "r²SCAN+rVV10 can choose the wrong magnetic order, or give one to a crystal that really has none."], "structure": {"cell": {"a": 4.232, "b": 14.442, "c": 11.182}, "sites": [["K", "4c", 0, 0.2555, 0.25], ["Gd", "4a", 0, 0, 0], ["Mg", "4c", 0, 0.5365, 0.25], ["Se", "4c", 0, 0.9335, 0.25], ["Se", "8f", 0, 0.3707, 0.5597]], "relaxed_in": "r²SCAN+rVV10", "starting_structure": "a calculated one from the Alexandria database"}, "values": {"band_gap_eV": 3.24, "gap_type": "indirect", "least_direct_gap_eV": 3.34, "band_gap_with_spin_orbit_eV": null}, "ground_state": {"method": "r²SCAN+rVV10", "program": "dft", "energy_above_hull_meV_per_atom": 67, "band_gap_eV": 2.69, "magnetic_order": "antiferromagnetic"}, "run_times": {"this_property": ["HSE06 single point with band energies (24 atoms, 12 k-points, bands at 7 k-points, spin-polarised): 62 s on 32 vCPUs (Intel Xeon)."]}}